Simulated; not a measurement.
{"formula": "Mg8Ga3Sn2", "space_group": "Cmmm", "property": "Mössbauer parameters", "of": {"nucleus": "119Sn"}, "method": {"name": "r²SCAN", "program": "dft", "known_error": "In our tests its isomer shifts missed 27 measured ones by 0.12 mm/s on average, and its splittings were typically a quarter off, and too large for tin(II)."}, "notes": ["The parameters are for atoms at rest. Velocities are for the γ ray of 23.87 keV. The splitting has the sign of eQVzz, for the excited level's tabulated quadrupole moment Q of −132 mb (Stone, IAEA, INDC(NDS)-0833, 2021).", "The isomer shift is against CaSnO₃ or SnO₂, from the density at the nucleus by a straight line that is fitted to the measured shifts of 27 sites. How well it ranks similar crystals hasn't been tested.", "Spin–orbit coupling is left out, which can move the gradients at and beside Sn. In our tests it moved some heavy elements' by next to nothing, and Bi's in Bi₂Se₃ by over half."], "values": {"sites": {"Sn": {"isomer_shift_mm_per_s": 1.87, "quadrupole_splitting_mm_per_s": -0.71, "Vzz_1e21_V_per_m2": 8.58, "asymmetry": 0.13, "Vzz_axis": "along b"}}}, "structure": {"cell": {"a": 9.387, "b": 13.598, "c": 4.677}, "sites": [["Mg", "4i", 0, 0.1176, 0], ["Mg", "4i", 0, 0.3748, 0], ["Mg", "8q", 0.2471, 0.1214, 0.5], ["Ga", "2c", 0.5, 0, 0.5], ["Ga", "4g", 0.2501, 0, 0], ["Sn", "4j", 0, 0.2473, 0.5]], "relaxed_in": "r²SCAN", "starting_structure": "a calculated one from the Alexandria database"}, "ground_state": {"method": "r²SCAN", "program": "dft", "energy_above_hull_meV_per_atom": 68, "magnetic_order": "none"}, "notes_on_the_results": {"notes": ["By Löwdin's projections, Sn's valence shell holds 1.70 s and 4.37 p electrons, of which the p orbital along the axis of Vzz holds 1.32 electrons, and the two across it 1.53 each on average. These counts move charge from anions to cations, so they compare only between sites with like neighbours, and to about 0.03 electron. In our tests such counts followed large changes of a gradient, but not always those of about 10%. In a few test crystals an s electron was worth about +3.6 mm/s of shift, and a p electron −0.4."]}, "run_times": {"this_property": ["r²SCAN single point with electric field gradients, 2 runs (13 atoms): 7 s (288 k-points) and 11 s (600 k-points) on 16 vCPUs (AMD EPYC).", "r²SCAN single point (13 atoms, 288 k-points): 13 s on 16 vCPUs (AMD EPYC).", "Together these used 8.3 vCPU-minutes."]}}